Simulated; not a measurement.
{"material": "amorphous Mg₀.₈Sc₀.₂O₁.₁ on Si", "family": "amorphous insulators on silicon, germanium and other cubic channels", "design": {"channel": "Si", "host": "Mg", "guest": "Sc", "share": 0.2, "nitrogen": 0}, "what": "one periodic stack of amorphous Mg₀.₈Sc₀.₂O₁.₁ and Si(001), with two interfaces", "formula": "Mg56Sc14O93Si88", "method": "A stack is periodic, with two abrupt interfaces on Si(001), and has no native oxide, interlayer, hydrogen or fixed charge. The insulator has just enough extra anions to take the electrons of the faces' cut bonds. The insulator was melted and quenched between the faces by the learned potential PET-MAD, with every mass set to 25 u, under restraints that keep the channel whole, its back bonds free of anions, the anions apart and the film unpolarised. Then r²SCAN relaxed it for up to about eight steps at one k-point, with the channel's inner planes held, and lined up the two sides by the potentials at their atoms. The insulator's edges are medians over 6 cells of the glass alone, which PET-MAD quenched and r²SCAN relaxed. They are from PBE0 with 1/ε∞ of exact exchange, in one snapshot of PET-MAD's zero-point and 300 K vibrations. The channel's edges are HSE06's at r²SCAN's lattice, with the valence edge raised as spin–orbit coupling raises r²SCAN's. The code is our DFT code, but for the channel's lattice and spin–orbit shift and the glass's ε∞, which are VASP's.", "check_against_measurements": {"summary": "This method failed its check, against internal photoemission from one group on 12 channels and photoemission from seven groups on silicon. Between channels, a change in the insulator's conduction edge over the channel's valence edge was 0.68 eV off (root mean square), where 0.5 was allowed and predicting no change gives 0.70. A change of insulator was 0.69 eV off for electrons, against 0.64, and 0.87 for holes, against 0.92. Without silica, both were about twice as far off as predicting no change. Against internal photoemission, the conduction edges of insulators other than silica lay 0.5 eV too low on silicon, on average, and 0.5 eV too high on germanium. Barriers for holes were 0.7 eV too high on average, and Al₂O₃'s and HfO₂'s on silicon 0.9 to 2.3 eV too high. Nine of the alloy channels weren't compared, SiGe among them. The channel's gap, which the barrier for electrons subtracts, is unchecked, as are the density, the permittivity and the bonds.", "properties": {}}, "caveats": ["The potential feels no long-range field, and it sets where the ions near the interface end up, and so the interface's dipole. Melting eight pairs again in r²SCAN moved their mean barriers by up to 0.7 eV, and the standard errors leave that out.", "A stack has a gap if r²SCAN gives it over 0.3 eV at its one k-point. The others are averaged in, and the mean is unsound if they are the majority.", "By our own rule, a cell is partly crystallised if its cations' strongest Bragg peak is over half a perfect crystal's. Glassy ones have 0.15 to 0.4 of it, and some lie between.", "The hybrid's gaps of these glasses can miss those of real films by about 2 eV either way. Silica's is 9.9 eV against a measured 8.9 (Afanas'ev and Stesmans, 2000)."], "against_photoemission": "This very pair wasn't compared. In the check's MgO on Si, the insulator's conduction edge over the channel's valence edge is 0.80 eV below one group's measured value, and the barrier for holes is 0.31 eV above what follows from that group's gap of the insulator. This design may miss by another amount.", "this_stack": {"electron_barrier_ev": 1.853, "hole_barrier_ev": 2.858, "r2scan_gap_at_one_k_point_ev": 1.174}, "mean_of_all_stacks": {"electron_barrier_ev": 1.585, "hole_barrier_ev": 3.127, "percent_with_a_gap": 90.0}, "partly_crystallised": false, "strongest_bragg_peak_of_the_cations": 0.303, "mean_atom_of_the_channel_faces": {"bonds_to_insulator_anions": 2.0, "bonds_to_insulator_cations": 0.125, "bonds_along_the_face": 0.0, "share_with_under_four_bonds": 0.0}, "largest_force_left_ev_angstrom": 0.034, "quench_ps": 14.4, "structure_from_learned_potential": {"lattice_angstrom": [[10.88, 0.0, 0.0], [0.0, 10.88, 0.0], [0.0, 0.0, 32.388]], "sites_fractional": [["Si", 0.9701, 0.968, 0.4236], ["Si", 0.2688, 0.2554, 0.4199], ["Si", 0.9806, 0.4756, 0.4219], ["Si", 0.2747, 0.7651, 0.4207], ["Si", 0.4752, 0.9785, 0.4159], ["Si", 0.7718, 0.2653, 0.4215], ["Si", 0.48, 0.474, 0.4222], ["Si", 0.7554, 0.7661, 0.4198], ["Si", 0.1233, 0.3685, 0.3797], ["Si", 0.3737, 0.1234, 0.3752], ["Si", 0.1225, 0.8704, 0.3816], ["Si", 0.3784, 0.6209, 0.3791], ["Si", 0.6236, 0.3684, 0.3803], ["Si", 0.8754, 0.1191, 0.3804], ["Si", 0.6232, 0.8748, 0.3762], ["Si", 0.8698, 0.6198, 0.3809], ["Si", 0.9987, 0.2453, 0.337], ["Si", 0.2427, 0.9969, 0.3365], ["Si", 0.9983, 0.7458, 0.338], ["Si", 0.2479, 0.4979, 0.3372], ["Si", 0.5015, 0.2486, 0.3355], ["Si", 0.7489, 0.0019, 0.336], ["Si", 0.4999, 0.7467, 0.3357], ["Si", 0.7461, 0.4979, 0.3373], ["Si", 0.125, 0.125, 0.2939], ["Si", 0.375, 0.375, 0.2939], ["Si", 0.125, 0.625, 0.2939], ["Si", 0.375, 0.875, 0.2939], ["Si", 0.625, 0.125, 0.2939], ["Si", 0.875, 0.375, 0.2939], ["Si", 0.625, 0.625, 0.2939], ["Si", 0.875, 0.875, 0.2939], ["Si", 0.0, 0.0, 0.2519], ["Si", 0.25, 0.25, 0.2519], ["Si", 0.0, 0.5, 0.2519], ["Si", 0.25, 0.75, 0.2519], ["Si", 0.5, 0.0, 0.2519], ["Si", 0.75, 0.25, 0.2519], ["Si", 0.5, 0.5, 0.2519], ["Si", 0.75, 0.75, 0.2519], ["Si", 0.125, 0.375, 0.2099], ["Si", 0.375, 0.125, 0.2099], ["Si", 0.125, 0.875, 0.2099], ["Si", 0.375, 0.625, 0.2099], ["Si", 0.625, 0.375, 0.2099], ["Si", 0.875, 0.125, 0.2099], ["Si", 0.625, 0.875, 0.2099], ["Si", 0.875, 0.625, 0.2099], ["Si", 0.0, 0.25, 0.168], ["Si", 0.25, 0.0, 0.168], ["Si", 0.0, 0.75, 0.168], ["Si", 0.25, 0.5, 0.168], ["Si", 0.5, 0.25, 0.168], ["Si", 0.75, 0.0, 0.168], ["Si", 0.5, 0.75, 0.168], ["Si", 0.75, 0.5, 0.168], ["Si", 0.125, 0.125, 0.126], ["Si", 0.375, 0.375, 0.126], ["Si", 0.125, 0.625, 0.126], ["Si", 0.375, 0.875, 0.126], ["Si", 0.625, 0.125, 0.126], ["Si", 0.875, 0.375, 0.126], ["Si", 0.625, 0.625, 0.126], ["Si", 0.875, 0.875, 0.126], ["Si", 0.0023, 0.9982, 0.083], ["Si", 0.2512, 0.2486, 0.0845], ["Si", 0.0008, 0.502, 0.0835], ["Si", 0.2459, 0.7549, 0.0835], ["Si", 0.5017, 0.0014, 0.083], ["Si", 0.7527, 0.2452, 0.0831], ["Si", 0.5048, 0.5013, 0.0839], ["Si", 0.7499, 0.747, 0.0824], ["Si", 0.1289, 0.375, 0.0431], ["Si", 0.3756, 0.1281, 0.0412], ["Si", 0.1258, 0.8792, 0.038], ["Si", 0.3835, 0.6384, 0.0446], ["Si", 0.6302, 0.3732, 0.0416], ["Si", 0.8801, 0.1208, 0.0398], ["Si", 0.6248, 0.8744, 0.0402], ["Si", 0.8818, 0.6272, 0.039], ["Si", 0.9962, 0.2621, 0.9996], ["Si", 0.2644, 0.9981, 0.9969], ["Si", 0.9852, 0.7719, 0.9939], ["Si", 0.2766, 0.4929, 0.0083], ["Si", 0.4801, 0.2733, 0.0004], ["Si", 0.7724, 0.9734, 0.9992], ["Si", 0.4697, 0.7851, 0.9973], ["Si", 0.7801, 0.4729, 0.0011], ["O", 0.597, 0.723, 0.5451], ["Mg", 0.9647, 0.6967, 0.5971], ["O", 0.239, 0.7475, 0.7988], ["O", 0.7652, 0.5157, 0.845], ["Mg", 0.2206, 0.9732, 0.9022], ["Sc", 0.2598, 0.931, 0.6636], ["Mg", 0.27, 0.1753, 0.6057], ["O", 0.5241, 0.531, 0.9044], ["O", 0.4181, 0.9734, 0.6937], ["Sc", 0.9166, 0.8285, 0.8905], ["O", 0.8765, 0.3715, 0.4358], ["O", 0.5223, 0.7523, 0.8474], ["Mg", 0.1437, 0.5988, 0.7808], ["Mg", 0.7029, 0.7617, 0.5964], ["Sc", 0.2402, 0.9096, 0.7673], ["Sc", 0.9669, 0.9668, 0.6212], ["O", 0.0314, 0.2388, 0.9517], ["O", 0.75, 0.9731, 0.5098], ["Mg", 0.3882, 0.4451, 0.9331], ["Mg", 0.1853, 0.9666, 0.578], ["O", 0.0298, 0.6889, 0.7452], ["Mg", 0.0561, 0.2119, 0.6605], ["Mg", 0.2385, 0.1666, 0.8204], ["Mg", 0.4945, 0.7808, 0.6772], ["Mg", 0.6386, 0.1077, 0.4975], ["Mg", 0.6197, 0.8563, 0.5036], ["Mg", 0.8406, 0.3364, 0.5025], ["Mg", 0.5174, 0.0017, 0.7442], ["O", 0.8353, 0.5385, 0.7213], ["O", 0.4971, 0.9587, 0.5328], ["O", 0.3657, 0.8891, 0.9863], ["Mg", 0.6922, 0.6857, 0.8459], ["Mg", 0.5839, 0.4546, 0.7047], ["Mg", 0.0438, 0.0632, 0.7372], ["O", 0.7556, 0.2704, 0.9032], ["O", 0.0623, 0.4804, 0.8173], ["Mg", 0.0353, 0.7832, 0.6932], ["Mg", 0.425, 0.7541, 0.7959], ["O", 0.7449, 0.5037, 0.9541], ["O", 0.0019, 0.3867, 0.6753], ["Mg", 0.8595, 0.3404, 0.7085], ["O", 0.0412, 0.5255, 0.5706], ["O", 0.7443, 0.7462, 0.9024], ["O", 0.2023, 0.5028, 0.7335], ["O", 0.7336, 0.2292, 0.4682], ["Sc", 0.4521, 0.8376, 0.5755], ["O", 0.9085, 0.948, 0.7758], ["O", 0.238, 0.6977, 0.4638], ["Mg", 0.0223, 0.5386, 0.7097], ["O", 0.8685, 0.8593, 0.4316], ["Mg", 0.6526, 0.1592, 0.9332], ["O", 0.3508, 0.2598, 0.7808], ["Mg", 0.5551, 0.2694, 0.5734], ["O", 0.6586, 0.0883, 0.6628], ["Mg", 0.8102, 0.174, 0.7724], ["O", 0.0118, 0.0388, 0.5582], ["O", 0.5238, 0.5005, 0.4696], ["Sc", 0.2714, 0.3299, 0.7284], ["O", 0.6824, 0.7314, 0.4617], ["O", 0.3189, 0.8432, 0.8826], ["O", 0.9795, 0.7228, 0.8449], ["O", 0.5186, 0.0411, 0.4581], ["O", 0.2846, 0.4512, 0.5204], ["Sc", 0.4086, 0.6888, 0.8928], ["O", 0.3071, 0.7188, 0.564], ["O", 0.0005, 0.2733, 0.5225], ["Mg", 0.1197, 0.5933, 0.9282], ["O", 0.8683, 0.3455, 0.7706], ["O", 0.384, 0.3904, 0.9935], ["Mg", 0.9846, 0.3111, 0.8169], ["Mg", 0.9268, 0.7682, 0.7843], ["O", 0.3503, 0.9742, 0.6067], ["Mg", 0.1696, 0.215, 0.9121], ["Sc", 0.3743, 0.0712, 0.5095], ["O", 0.2254, 0.9527, 0.5181], ["O", 0.3005, 0.3338, 0.9007], ["O", 0.066, 0.9298, 0.8763], ["O", 0.7129, 0.0103, 0.9551], ["Mg", 0.6468, 0.7171, 0.7372], ["O", 0.1095, 0.8342, 0.6133], ["O", 0.5722, 0.0564, 0.8853], ["O", 0.6372, 0.1178, 0.7831], ["O", 0.1151, 0.2911, 0.605], ["O", 0.2371, 0.1821, 0.4619], ["Mg", 0.7681, 0.5565, 0.6648], ["O", 0.4134, 0.9413, 0.7909], ["Mg", 0.959, 0.5775, 0.5188], ["Mg", 0.7435, 0.226, 0.6374], ["O", 0.0538, 0.6332, 0.6553], ["Mg", 0.1898, 0.7749, 0.5174], ["O", 0.4604, 0.7036, 0.741], ["O", 0.8812, 0.1462, 0.7185], ["O", 0.1396, 0.0404, 0.7919], ["O", 0.8844, 0.3653, 0.9913], ["O", 0.9038, 0.1422, 0.632], ["O", 0.5584, 0.2876, 0.8506], ["O", 0.1149, 0.2531, 0.8533], ["Mg", 0.7369, 0.9231, 0.7929], ["Sc", 0.9082, 0.9089, 0.5271], ["O", 0.7145, 0.3757, 0.6702], ["O", 0.7893, 0.5023, 0.5195], ["O", 0.7448, 0.2844, 0.5772], ["O", 0.7951, 0.9399, 0.8563], ["O", 0.7489, 0.7156, 0.7889], ["O", 0.6636, 0.9003, 0.7349], ["Sc", 0.7788, 0.0017, 0.6964], ["Sc", 0.0915, 0.4643, 0.6262], ["Mg", 0.6543, 0.4118, 0.8808], ["Mg", 0.4204, 0.4003, 0.6327], ["Mg", 0.8997, 0.3534, 0.9265], ["O", 0.0148, 0.472, 0.903], ["O", 0.7955, 0.6084, 0.6086], ["Mg", 0.2212, 0.6888, 0.6204], ["O", 0.1472, 0.0631, 0.6358], ["O", 0.6143, 0.6307, 0.6846], ["Sc", 0.7735, 0.4967, 0.7781], ["Mg", 0.9426, 0.2102, 0.5776], ["O", 0.5085, 0.2414, 0.952], ["O", 0.8766, 0.1688, 0.8271], ["Mg", 0.3671, 0.5473, 0.5646], ["O", 0.003, 0.0114, 0.4698], ["O", 0.8773, 0.8739, 0.9844], ["Mg", 0.3419, 0.5978, 0.7073], ["O", 0.8583, 0.8521, 0.5856], ["O", 0.5114, 0.7376, 0.9516], ["Sc", 0.5314, 0.2776, 0.7917], ["O", 0.1532, 0.2038, 0.714], ["O", 0.4419, 0.2223, 0.6194], ["Mg", 0.7197, 0.4715, 0.5771], ["O", 0.2392, 0.6076, 0.8805], ["Sc", 0.1065, 0.1179, 0.5073], ["O", 0.6109, 0.4224, 0.7641], ["O", 0.3557, 0.3806, 0.4371], ["O", 0.5216, 0.4495, 0.5779], ["Mg", 0.4344, 0.9626, 0.8531], ["O", 0.5038, 0.2162, 0.5191], ["Mg", 0.4355, 0.2103, 0.8897], ["O", 0.2767, 0.5066, 0.6174], ["Mg", 0.6471, 0.6332, 0.9347], ["Mg", 0.647, 0.5999, 0.5012], ["O", 0.0247, 0.7345, 0.9468], ["O", 0.4103, 0.4208, 0.6934], ["O", 0.3184, 0.7418, 0.6673], ["Mg", 0.6701, 0.9137, 0.9024], ["O", 0.0421, 0.5159, 0.4659], ["O", 0.2526, 0.5482, 0.9628], ["Mg", 0.9416, 0.5507, 0.8556], ["Mg", 0.9812, 0.0231, 0.8287], ["Mg", 0.4297, 0.3653, 0.5], ["O", 0.903, 0.8891, 0.6734], ["O", 0.1459, 0.9178, 0.7142], ["Mg", 0.1489, 0.3583, 0.5481], ["Mg", 0.1724, 0.428, 0.8654], ["O", 0.3146, 0.0931, 0.8694], ["O", 0.0085, 0.7484, 0.5253], ["O", 0.3761, 0.8723, 0.4313], ["Mg", 0.1675, 0.7667, 0.8545], ["O", 0.5637, 0.8462, 0.6246], ["Mg", 0.7166, 0.1496, 0.8542], ["Mg", 0.4997, 0.0422, 0.6411], ["O", 0.2486, 0.1776, 0.5451], ["O", 0.2192, 0.0601, 0.9541], ["Mg", 0.2217, 0.5211, 0.4703]]}, "structure_after_r2scan": {"lattice_angstrom": [[10.88, 0.0, 0.0], [0.0, 10.88, 0.0], [0.0, 0.0, 32.388]], "sites_fractional": [["Si", 0.97, 0.9708, 0.4231], ["Si", 0.2691, 0.2578, 0.4189], ["Si", 0.9803, 0.4793, 0.4212], ["Si", 0.2755, 0.7692, 0.42], ["Si", 0.4756, 0.9828, 0.415], ["Si", 0.7723, 0.2706, 0.4234], ["Si", 0.4795, 0.476, 0.4214], ["Si", 0.7563, 0.769, 0.4192], ["Si", 0.1232, 0.371, 0.3795], ["Si", 0.3735, 0.1258, 0.3743], ["Si", 0.1224, 0.8732, 0.3814], ["Si", 0.3779, 0.6231, 0.3788], ["Si", 0.624, 0.3693, 0.3806], ["Si", 0.8731, 0.1222, 0.3814], ["Si", 0.6236, 0.8774, 0.376], ["Si", 0.8701, 0.6225, 0.3804], ["Si", 0.998, 0.2457, 0.3371], ["Si", 0.2433, 0.9975, 0.336], ["Si", 0.9989, 0.7475, 0.3376], ["Si", 0.2488, 0.4985, 0.3369], ["Si", 0.5025, 0.25, 0.3352], ["Si", 0.7501, 0.0032, 0.3359], ["Si", 0.5008, 0.7481, 0.3355], ["Si", 0.7468, 0.4985, 0.3371], ["Si", 0.125, 0.125, 0.2939], ["Si", 0.375, 0.375, 0.2939], ["Si", 0.125, 0.625, 0.2939], ["Si", 0.375, 0.875, 0.2939], ["Si", 0.625, 0.125, 0.2939], ["Si", 0.875, 0.375, 0.2939], ["Si", 0.625, 0.625, 0.2939], ["Si", 0.875, 0.875, 0.2939], ["Si", 0.0, 0.0, 0.2519], ["Si", 0.25, 0.25, 0.2519], ["Si", 0.0, 0.5, 0.2519], ["Si", 0.25, 0.75, 0.2519], ["Si", 0.5, 0.0, 0.2519], ["Si", 0.75, 0.25, 0.2519], ["Si", 0.5, 0.5, 0.2519], ["Si", 0.75, 0.75, 0.2519], ["Si", 0.125, 0.375, 0.2099], ["Si", 0.375, 0.125, 0.2099], ["Si", 0.125, 0.875, 0.2099], ["Si", 0.375, 0.625, 0.2099], ["Si", 0.625, 0.375, 0.2099], ["Si", 0.875, 0.125, 0.2099], ["Si", 0.625, 0.875, 0.2099], ["Si", 0.875, 0.625, 0.2099], ["Si", 0.0, 0.25, 0.168], ["Si", 0.25, 0.0, 0.168], ["Si", 0.0, 0.75, 0.168], ["Si", 0.25, 0.5, 0.168], ["Si", 0.5, 0.25, 0.168], ["Si", 0.75, 0.0, 0.168], ["Si", 0.5, 0.75, 0.168], ["Si", 0.75, 0.5, 0.168], ["Si", 0.125, 0.125, 0.126], ["Si", 0.375, 0.375, 0.126], ["Si", 0.125, 0.625, 0.126], ["Si", 0.375, 0.875, 0.126], ["Si", 0.625, 0.125, 0.126], ["Si", 0.875, 0.375, 0.126], ["Si", 0.625, 0.625, 0.126], ["Si", 0.875, 0.875, 0.126], ["Si", 0.0003, 0.9989, 0.0828], ["Si", 0.2499, 0.2497, 0.0846], ["Si", 0.0, 0.5023, 0.0835], ["Si", 0.245, 0.7556, 0.0838], ["Si", 0.5006, 0.0021, 0.0831], ["Si", 0.7519, 0.246, 0.0832], ["Si", 0.5041, 0.5015, 0.084], ["Si", 0.7493, 0.7476, 0.0823], ["Si", 0.1267, 0.3748, 0.0429], ["Si", 0.374, 0.1292, 0.0415], ["Si", 0.1236, 0.879, 0.0382], ["Si", 0.3817, 0.6382, 0.045], ["Si", 0.6281, 0.3729, 0.0415], ["Si", 0.8769, 0.1213, 0.0393], ["Si", 0.6224, 0.8744, 0.0402], ["Si", 0.8799, 0.6267, 0.0388], ["Si", 0.9923, 0.2637, 0.9994], ["Si", 0.262, 0.999, 0.9979], ["Si", 0.9821, 0.7727, 0.9944], ["Si", 0.2744, 0.4931, 0.0087], ["Si", 0.4769, 0.2747, 0.0003], ["Si", 0.7687, 0.9735, 0.9987], ["Si", 0.4661, 0.7856, 0.9978], ["Si", 0.7765, 0.4733, 0.001], ["O", 0.5933, 0.7291, 0.5444], ["Mg", 0.9613, 0.7038, 0.596], ["O", 0.2327, 0.7529, 0.7997], ["O", 0.7607, 0.5185, 0.8445], ["Mg", 0.2145, 0.9758, 0.9028], ["Sc", 0.2583, 0.9392, 0.664], ["Mg", 0.2695, 0.1786, 0.6045], ["O", 0.519, 0.5359, 0.9036], ["O", 0.4178, 0.9816, 0.6931], ["Sc", 0.9124, 0.8309, 0.8912], ["O", 0.8765, 0.3768, 0.4336], ["O", 0.5182, 0.7595, 0.8474], ["Mg", 0.1393, 0.6034, 0.7812], ["Mg", 0.6997, 0.7713, 0.5954], ["Sc", 0.2312, 0.9152, 0.7682], ["Sc", 0.9636, 0.9729, 0.6213], ["O", 0.0292, 0.2389, 0.9517], ["O", 0.7484, 0.977, 0.5085], ["Mg", 0.3817, 0.4517, 0.9324], ["Mg", 0.1821, 0.9692, 0.5778], ["O", 0.0272, 0.695, 0.7452], ["Mg", 0.0567, 0.2174, 0.6615], ["Mg", 0.2314, 0.1725, 0.8209], ["Mg", 0.4919, 0.7897, 0.6765], ["Mg", 0.6356, 0.1121, 0.4976], ["Mg", 0.6172, 0.8614, 0.5027], ["Mg", 0.8227, 0.3322, 0.5139], ["Mg", 0.5112, 0.0095, 0.7452], ["O", 0.8337, 0.5438, 0.7206], ["O", 0.4965, 0.9668, 0.5321], ["O", 0.3633, 0.8904, 0.987], ["Mg", 0.6866, 0.6882, 0.8458], ["Mg", 0.5804, 0.4609, 0.7036], ["Mg", 0.0355, 0.0672, 0.738], ["O", 0.7509, 0.2739, 0.9032], ["O", 0.0562, 0.4838, 0.8172], ["Mg", 0.0314, 0.7903, 0.6933], ["Mg", 0.4182, 0.7618, 0.7963], ["O", 0.7369, 0.5068, 0.9546], ["O", 0.002, 0.3917, 0.6752], ["Mg", 0.8562, 0.3483, 0.7074], ["O", 0.038, 0.5281, 0.5698], ["O", 0.7392, 0.7484, 0.902], ["O", 0.1989, 0.5103, 0.7336], ["O", 0.7338, 0.2365, 0.4702], ["Sc", 0.4484, 0.8463, 0.5746], ["O", 0.9068, 0.9491, 0.7756], ["O", 0.2388, 0.7047, 0.4637], ["Mg", 0.0203, 0.5452, 0.7093], ["O", 0.8698, 0.861, 0.4312], ["Mg", 0.6506, 0.1603, 0.9334], ["O", 0.3419, 0.2714, 0.7818], ["Mg", 0.5488, 0.2784, 0.5727], ["O", 0.6593, 0.095, 0.6598], ["Mg", 0.798, 0.1849, 0.7714], ["O", 0.013, 0.0428, 0.5577], ["O", 0.5229, 0.5046, 0.4688], ["Sc", 0.2654, 0.3377, 0.7288], ["O", 0.6825, 0.7356, 0.4612], ["O", 0.3138, 0.8476, 0.8826], ["O", 0.9757, 0.7248, 0.8457], ["O", 0.518, 0.0462, 0.4573], ["O", 0.2824, 0.4605, 0.5194], ["Sc", 0.4046, 0.694, 0.893], ["O", 0.3035, 0.7277, 0.5637], ["O", 0.9984, 0.2786, 0.5234], ["Mg", 0.115, 0.5948, 0.9288], ["O", 0.8639, 0.352, 0.7701], ["O", 0.3821, 0.3924, 0.9928], ["Mg", 0.9773, 0.3146, 0.8168], ["Mg", 0.9251, 0.771, 0.785], ["O", 0.3472, 0.9829, 0.6058], ["Mg", 0.1674, 0.2171, 0.9119], ["Sc", 0.3718, 0.0785, 0.5086], ["O", 0.2247, 0.9594, 0.5178], ["O", 0.296, 0.3381, 0.9004], ["O", 0.0598, 0.9337, 0.8767], ["O", 0.7105, 0.009, 0.954], ["Mg", 0.6391, 0.7243, 0.7378], ["O", 0.1046, 0.8397, 0.613], ["O", 0.5682, 0.061, 0.8843], ["O", 0.6237, 0.1335, 0.7806], ["O", 0.1181, 0.2974, 0.6051], ["O", 0.2382, 0.184, 0.461], ["Mg", 0.7653, 0.5672, 0.6648], ["O", 0.4047, 0.9485, 0.7912], ["Mg", 0.9542, 0.5803, 0.5179], ["Mg", 0.7434, 0.2339, 0.6346], ["O", 0.0508, 0.6391, 0.6549], ["Mg", 0.1864, 0.7819, 0.5168], ["O", 0.4544, 0.711, 0.7417], ["O", 0.8739, 0.1517, 0.7186], ["O", 0.1323, 0.0467, 0.7927], ["O", 0.881, 0.3665, 0.9901], ["O", 0.9044, 0.1515, 0.6313], ["O", 0.5538, 0.2939, 0.8504], ["O", 0.1057, 0.2562, 0.854], ["Mg", 0.7373, 0.9221, 0.7929], ["Sc", 0.9069, 0.9147, 0.5264], ["O", 0.7121, 0.3842, 0.668], ["O", 0.7841, 0.5088, 0.5205], ["O", 0.7381, 0.2949, 0.5736], ["O", 0.7933, 0.9397, 0.8554], ["O", 0.7452, 0.7195, 0.7887], ["O", 0.6583, 0.9081, 0.7358], ["Sc", 0.7723, 0.0088, 0.696], ["Sc", 0.0891, 0.4713, 0.6259], ["Mg", 0.6504, 0.4168, 0.8814], ["Mg", 0.4147, 0.407, 0.6325], ["Mg", 0.8987, 0.3511, 0.9257], ["O", 0.0104, 0.4739, 0.9033], ["O", 0.7915, 0.6182, 0.6085], ["Mg", 0.2177, 0.6963, 0.6205], ["O", 0.1442, 0.0689, 0.6352], ["O", 0.6104, 0.6389, 0.6848], ["Sc", 0.7706, 0.504, 0.7774], ["Mg", 0.9643, 0.2126, 0.5792], ["O", 0.5051, 0.24, 0.9522], ["O", 0.8656, 0.1726, 0.8258], ["Mg", 0.3634, 0.5563, 0.5642], ["O", 0.0034, 0.0141, 0.4694], ["O", 0.8735, 0.8736, 0.9847], ["Mg", 0.3388, 0.6057, 0.7075], ["O", 0.8552, 0.8606, 0.585], ["O", 0.5045, 0.7392, 0.9517], ["Sc", 0.5225, 0.2902, 0.7914], ["O", 0.149, 0.2086, 0.7151], ["O", 0.4385, 0.2298, 0.6188], ["Mg", 0.71, 0.4842, 0.5778], ["O", 0.236, 0.6102, 0.8813], ["Sc", 0.105, 0.1251, 0.5064], ["O", 0.6068, 0.4318, 0.7634], ["O", 0.3575, 0.3809, 0.4361], ["O", 0.5164, 0.4581, 0.578], ["Mg", 0.4273, 0.9686, 0.8532], ["O", 0.5, 0.2232, 0.5184], ["Mg", 0.4313, 0.2147, 0.8899], ["O", 0.2733, 0.5147, 0.6168], ["Mg", 0.6424, 0.6378, 0.935], ["Mg", 0.6444, 0.6049, 0.5005], ["O", 0.0214, 0.7368, 0.947], ["O", 0.4057, 0.4267, 0.6933], ["O", 0.3156, 0.7502, 0.6671], ["Mg", 0.6657, 0.9165, 0.9004], ["O", 0.0405, 0.5229, 0.4649], ["O", 0.2478, 0.5506, 0.9635], ["Mg", 0.9364, 0.5533, 0.8561], ["Mg", 0.9722, 0.0273, 0.8292], ["Mg", 0.4257, 0.3717, 0.4992], ["O", 0.8995, 0.8978, 0.6737], ["O", 0.1431, 0.9246, 0.7141], ["Mg", 0.1479, 0.3679, 0.5476], ["Mg", 0.166, 0.4305, 0.8655], ["O", 0.3076, 0.0986, 0.8703], ["O", 0.0053, 0.7526, 0.5252], ["O", 0.3772, 0.876, 0.4303], ["Mg", 0.1625, 0.7691, 0.8554], ["O", 0.5602, 0.8542, 0.6238], ["Mg", 0.7055, 0.1611, 0.8532], ["Mg", 0.4984, 0.0491, 0.6402], ["O", 0.2463, 0.187, 0.5438], ["O", 0.2165, 0.061, 0.9551], ["Mg", 0.219, 0.5291, 0.4693]]}, "definitions": "The barrier for holes is the channel's valence edge less the insulator's, and that for electrons is the insulator's conduction edge less the channel's. By our own rule, the glass's valence edge passes over one filled level for every 20 anions, which in oxides usually puts it 0.2 to 0.7 eV under the highest, and with nitrogen can put it further. Its conduction edge passes over up to as many empty levels that are spread over fewer than ten atoms.", "run_times": ["r²SCAN and HSE06 on the channel's crystal in our DFT code (8 atoms): 26 s on 16 vCPUs (Intel Xeon).", "melt, quench and vibrations of the glass with PET-MAD, 6 runs (126 atoms): 2,825 to 3,053 s each on 4 vCPUs (AMD EPYC).", "r²SCAN relaxation of the glass in our DFT code, 6 runs (126 atoms): 140 to 353 s each on 16 vCPUs (AMD EPYC, Intel Xeon).", "levels of the glass in our DFT code, once with HSE06 and twice with dielectric-dependent PBE0, 6 runs (126 atoms): 405 to 973 s each on 16 vCPUs (AMD EPYC, Intel Xeon).", "melt and quench of the insulator on the channel with PET-MAD, 10 runs (251 atoms): 584 to 1,481 s each on 16 vCPUs (AMD EPYC, Intel Xeon).", "r²SCAN relaxation of the stack in our DFT code, 10 runs (251 atoms): 152 to 411 s each on 16 vCPUs (AMD EPYC, Intel Xeon)."]}